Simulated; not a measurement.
{"material": "amorphous Tb₀.₈Sr₀.₂O₁.₄ on 4H-SiC", "family": "amorphous insulators on GaN and silicon carbide", "design": {"channel": "4H-SiC", "host": "Tb", "guest": "Sr", "share": 0.2, "nitrogen": 0}, "what": "one periodic stack of amorphous Tb₀.₈Sr₀.₂O₁.₄ and 4H-SiC(0001), with two interfaces", "formula": "Sr8Tb32C120H24O68Si120", "method": "Quenched from the melt with the learned potential PET-MAD, and partly relaxed in r²SCAN (our DFT code) with the channel's inner planes held. The barriers use this stack's line-up, HSE06 edges for the channel, and dielectric-dependent PBE0 edges for the vibrating glass. The channel is two mirrored halves, whose backs are capped with hydrogen and face each other across a gap.", "check_against_measurements": {"summary": "Barriers for holes were compared with 18 photoemission values from three groups, mostly of simple oxides on GaN. A change of insulator within one group's values was 0.63 eV off, against 1.03 eV for predicting no change, but among the metal oxides alone it was hardly better than predicting no change. Barriers for electrons failed the same check (1.6 eV off, no better than no change), and oxynitrides, the interface's own dipole and the other properties are unchecked.", "properties": {"barrier for holes": {"bar": "missed, with an error in a change of 0.63 eV, where 0.5 was allowed and predicting no change gives 1.03", "least_change_taken_as_resolved": "0.65 eV"}}, "failed": {"barrier for electrons": "an error in a change of 1.63 eV, against a bar of 0.50 and 1.60 for predicting no change"}}, "known_limit": "Against 12 measured cases on GaN and SiC, ten of this method's conduction edges were within about 0.8 eV, as often high as low. MgO's was about 3 eV too low, and that of an oxide of Al and Ti 1.5 eV too high. So a change in the barrier for electrons between insulators was no better than predicting none. Where our DFT code holds a lanthanide's 4f shell in the core, it uses pslibrary's PAW files with an added f projector. That projector was set by agreement with VASP, so a repeat in VASP isn't wholly independent.", "caveats": ["The learned potential treated Tb as Y. DFT has Tb with its 4f shell in the core, so the edges leave out any 4f levels.", "By our own rule, a cell is partly crystallised if its cations' strongest Bragg peak is over half a perfect crystal's. Glassy ones have 0.15 to 0.4 of it, and some lie between.", "The hybrid's gaps of these glasses can miss those of real films by about 2 eV either way. Silica's is 9.9 eV against a measured 8.9 (Afanas'ev and Stesmans, 2000), and MgO's barriers on GaN are 2.3 eV for holes and 0.1 for electrons, against a measured 1.2 and 2.8 (Supardan and colleagues, 2019)."], "quench_ps": 13.8, "partly_crystallised": false, "strongest_bragg_peak_of_the_cations": 0.338, "barriers_ev": {"electrons": -0.847, "holes": 2.885}, "r2scan_gap_at_one_k_point_ev": 0.928, "largest_force_left_ev_angstrom": 0.106, "structure_from_learned_potential": {"lattice_angstrom": [[9.228, 5.328, 0.0], [-9.228, 5.328, 0.0], [0.0, 0.0, 48.122]], "sites_fractional": [["Si", 0.9941, 0.4969, 0.5687], ["Si", 0.1654, 0.8251, 0.5697], ["Si", 0.0068, 0.0042, 0.57], ["Si", 0.1727, 0.3472, 0.5685], ["Si", 0.3422, 0.6705, 0.5671], ["Si", 0.3359, 0.1713, 0.5683], ["Si", 0.504, 0.5047, 0.5704], ["Si", 0.6725, 0.8406, 0.571], ["Si", 0.4916, 0.9961, 0.5692], ["Si", 0.6648, 0.3324, 0.5714], ["Si", 0.8345, 0.6708, 0.5723], ["Si", 0.8403, 0.1687, 0.57], ["C", 0.1675, 0.662, 0.556], ["C", 0.3285, 0.9987, 0.556], ["C", 0.169, 0.1737, 0.5567], ["C", 0.3409, 0.5044, 0.5551], ["C", 0.5059, 0.8387, 0.5558], ["C", 0.5037, 0.3375, 0.5567], ["C", 0.6698, 0.6717, 0.5577], ["C", 0.8389, 0.0025, 0.5569], ["C", 0.667, 0.1658, 0.5583], ["C", 0.8293, 0.5013, 0.5574], ["C", 0.0018, 0.8339, 0.5575], ["C", 0.0004, 0.3349, 0.5556], ["Si", 0.1665, 0.6658, 0.517], ["Si", 0.3321, 0.9994, 0.5171], ["Si", 0.1666, 0.1677, 0.5173], ["Si", 0.3349, 0.5005, 0.5166], ["Si", 0.5016, 0.8346, 0.517], ["Si", 0.5013, 0.3346, 0.5174], ["Si", 0.6674, 0.6676, 0.518], ["Si", 0.8341, 0.0001, 0.5175], ["Si", 0.6668, 0.1667, 0.518], ["Si", 0.8318, 0.5003, 0.5178], ["Si", 0.9999, 0.8332, 0.5178], ["Si", 0.9998, 0.3333, 0.5169], ["C", 0.1667, 0.5, 0.5042], ["C", 0.3333, 0.8333, 0.5042], ["C", 0.1667, 1.0, 0.5042], ["C", 0.3333, 0.3333, 0.5042], ["C", 0.5, 0.6667, 0.5042], ["C", 0.5, 0.1667, 0.5042], ["C", 0.6667, 0.5, 0.5042], ["C", 0.8333, 0.8333, 0.5042], ["C", 0.6667, 1.0, 0.5042], ["C", 0.8333, 0.3333, 0.5042], ["C", 0.0, 0.6667, 0.5042], ["C", 0.0, 0.1667, 0.5042], ["Si", 0.1667, 0.5, 0.4648], ["Si", 0.3333, 0.8333, 0.4648], ["Si", 0.1667, 1.0, 0.4648], ["Si", 0.3333, 0.3333, 0.4648], ["Si", 0.5, 0.6667, 0.4648], ["Si", 0.5, 0.1667, 0.4648], ["Si", 0.6667, 0.5, 0.4648], ["Si", 0.8333, 0.8333, 0.4648], ["Si", 0.6667, 1.0, 0.4648], ["Si", 0.8333, 0.3333, 0.4648], ["Si", 0.0, 0.6667, 0.4648], ["Si", 0.0, 0.1667, 0.4648], ["C", 0.1667, 0.6667, 0.4517], ["C", 0.3333, 0.0, 0.4517], ["C", 0.1667, 0.1667, 0.4517], ["C", 0.3333, 0.5, 0.4517], ["C", 0.5, 0.8333, 0.4517], ["C", 0.5, 0.3333, 0.4517], ["C", 0.6667, 0.6667, 0.4517], ["C", 0.8333, 0.0, 0.4517], ["C", 0.6667, 0.1667, 0.4517], ["C", 0.8333, 0.5, 0.4517], ["C", 0.0, 0.8333, 0.4517], ["C", 0.0, 0.3333, 0.4517], ["Si", 0.1667, 0.6667, 0.4125], ["Si", 0.3333, 0.0, 0.4125], ["Si", 0.1667, 0.1667, 0.4125], ["Si", 0.3333, 0.5, 0.4125], ["Si", 0.5, 0.8333, 0.4125], ["Si", 0.5, 0.3333, 0.4125], ["Si", 0.6667, 0.6667, 0.4125], ["Si", 0.8333, 0.0, 0.4125], ["Si", 0.6667, 0.1667, 0.4125], ["Si", 0.8333, 0.5, 0.4125], ["Si", 0.0, 0.8333, 0.4125], ["Si", 0.0, 0.3333, 0.4125], ["C", 1.0, 0.5, 0.3995], ["C", 0.1667, 0.8333, 0.3995], ["C", 0.0, 0.0, 0.3995], ["C", 0.1667, 0.3333, 0.3995], ["C", 0.3333, 0.6667, 0.3995], ["C", 0.3333, 0.1667, 0.3995], ["C", 0.5, 0.5, 0.3995], ["C", 0.6667, 0.8333, 0.3995], ["C", 0.5, 1.0, 0.3995], ["C", 0.6667, 0.3333, 0.3995], ["C", 0.8333, 0.6667, 0.3995], ["C", 0.8333, 0.1667, 0.3995], ["Si", 1.0, 0.5, 0.3602], ["Si", 0.1667, 0.8333, 0.3602], ["Si", 0.0, 0.0, 0.3602], ["Si", 0.1667, 0.3333, 0.3602], ["Si", 0.3333, 0.6667, 0.3602], ["Si", 0.3333, 0.1667, 0.3602], ["Si", 0.5, 0.5, 0.3602], ["Si", 0.6667, 0.8333, 0.3602], ["Si", 0.5, 1.0, 0.3602], ["Si", 0.6667, 0.3333, 0.3602], ["Si", 0.8333, 0.6667, 0.3602], ["Si", 0.8333, 0.1667, 0.3602], ["C", 0.1667, 0.6667, 0.3471], ["C", 0.3333, 0.0, 0.3471], ["C", 0.1667, 0.1667, 0.3471], ["C", 0.3333, 0.5, 0.3471], ["C", 0.5, 0.8333, 0.3471], ["C", 0.5, 0.3333, 0.3471], ["C", 0.6667, 0.6667, 0.3471], ["C", 0.8333, 0.0, 0.3471], ["C", 0.6667, 0.1667, 0.3471], ["C", 0.8333, 0.5, 0.3471], ["C", 0.0, 0.8333, 0.3471], ["C", 0.0, 0.3333, 0.3471], ["H", 0.1667, 0.6667, 0.3248], ["H", 0.3333, 0.0, 0.3248], ["H", 0.1667, 0.1667, 0.3248], ["H", 0.3333, 0.5, 0.3248], ["H", 0.5, 0.8333, 0.3248], ["H", 0.5, 0.3333, 0.3248], ["H", 0.6667, 0.6667, 0.3248], ["H", 0.8333, 0.0, 0.3248], ["H", 0.6667, 0.1667, 0.3248], ["H", 0.8333, 0.5, 0.3248], ["H", 0.0, 0.8333, 0.3248], ["H", 0.0, 0.3333, 0.3248], ["Si", 0.9994, 0.5039, 0.9991], ["Si", 0.1717, 0.8377, 0.9997], ["Si", 0.9953, 0.9968, 0.9994], ["Si", 0.1656, 0.3334, 0.0004], ["Si", 0.3263, 0.6623, 0.9998], ["Si", 0.3387, 0.1707, 0.9991], ["Si", 0.4962, 0.5031, 0.0001], ["Si", 0.6616, 0.8339, 0.9985], ["Si", 0.5004, 0.0002, 0.9995], ["Si", 0.6671, 0.3322, 0.0008], ["Si", 0.8288, 0.6664, 0.9987], ["Si", 0.8359, 0.1688, 0.9986], ["C", 0.1649, 0.6681, 0.0132], ["C", 0.3362, 0.0035, 0.0128], ["C", 0.1659, 0.1648, 0.0121], ["C", 0.3298, 0.4996, 0.0137], ["C", 0.4956, 0.8309, 0.0123], ["C", 0.5016, 0.3368, 0.0131], ["C", 0.6658, 0.6699, 0.0124], ["C", 0.8302, 0.9993, 0.0123], ["C", 0.6674, 0.1656, 0.013], ["C", 0.8323, 0.502, 0.0125], ["C", 0.9988, 0.8316, 0.0121], ["C", 0.9996, 0.3361, 0.0126], ["Si", 0.1663, 0.6668, 0.0522], ["Si", 0.334, 0.0008, 0.0521], ["Si", 0.1666, 0.1661, 0.0518], ["Si", 0.3326, 0.5, 0.0525], ["Si", 0.4993, 0.8328, 0.0519], ["Si", 0.5001, 0.3338, 0.0522], ["Si", 0.6669, 0.6676, 0.0519], ["Si", 0.8325, 0.9997, 0.0518], ["Si", 0.6668, 0.1662, 0.0521], ["Si", 0.8334, 0.5008, 0.052], ["Si", 0.9996, 0.8328, 0.0518], ["Si", 0.9997, 0.3339, 0.0519], ["C", 0.1667, 0.5, 0.0653], ["C", 0.3333, 0.8333, 0.0653], ["C", 0.1667, 1.0, 0.0653], ["C", 0.3333, 0.3333, 0.0653], ["C", 0.5, 0.6667, 0.0653], ["C", 0.5, 0.1667, 0.0653], ["C", 0.6667, 0.5, 0.0653], ["C", 0.8333, 0.8333, 0.0653], ["C", 0.6667, 1.0, 0.0653], ["C", 0.8333, 0.3333, 0.0653], ["C", 0.0, 0.6667, 0.0653], ["C", 0.0, 0.1667, 0.0653], ["Si", 0.1667, 0.5, 0.1046], ["Si", 0.3333, 0.8333, 0.1046], ["Si", 0.1667, 1.0, 0.1046], ["Si", 0.3333, 0.3333, 0.1046], ["Si", 0.5, 0.6667, 0.1046], ["Si", 0.5, 0.1667, 0.1046], ["Si", 0.6667, 0.5, 0.1046], ["Si", 0.8333, 0.8333, 0.1046], ["Si", 0.6667, 1.0, 0.1046], ["Si", 0.8333, 0.3333, 0.1046], ["Si", 0.0, 0.6667, 0.1046], ["Si", 0.0, 0.1667, 0.1046], ["C", 0.1667, 0.6667, 0.1178], ["C", 0.3333, 0.0, 0.1178], ["C", 0.1667, 0.1667, 0.1178], ["C", 0.3333, 0.5, 0.1178], ["C", 0.5, 0.8333, 0.1178], ["C", 0.5, 0.3333, 0.1178], ["C", 0.6667, 0.6667, 0.1178], ["C", 0.8333, 0.0, 0.1178], ["C", 0.6667, 0.1667, 0.1178], ["C", 0.8333, 0.5, 0.1178], ["C", 0.0, 0.8333, 0.1178], ["C", 0.0, 0.3333, 0.1178], ["Si", 0.1667, 0.6667, 0.157], ["Si", 0.3333, 0.0, 0.157], ["Si", 0.1667, 0.1667, 0.157], ["Si", 0.3333, 0.5, 0.157], ["Si", 0.5, 0.8333, 0.157], ["Si", 0.5, 0.3333, 0.157], ["Si", 0.6667, 0.6667, 0.157], ["Si", 0.8333, 0.0, 0.157], ["Si", 0.6667, 0.1667, 0.157], ["Si", 0.8333, 0.5, 0.157], ["Si", 0.0, 0.8333, 0.157], ["Si", 0.0, 0.3333, 0.157], ["C", 1.0, 0.5, 0.1699], ["C", 0.1667, 0.8333, 0.1699], ["C", 0.0, 0.0, 0.1699], ["C", 0.1667, 0.3333, 0.1699], ["C", 0.3333, 0.6667, 0.1699], ["C", 0.3333, 0.1667, 0.1699], ["C", 0.5, 0.5, 0.1699], ["C", 0.6667, 0.8333, 0.1699], ["C", 0.5, 1.0, 0.1699], ["C", 0.6667, 0.3333, 0.1699], ["C", 0.8333, 0.6667, 0.1699], ["C", 0.8333, 0.1667, 0.1699], ["Si", 1.0, 0.5, 0.2093], ["Si", 0.1667, 0.8333, 0.2093], ["Si", 0.0, 0.0, 0.2093], ["Si", 0.1667, 0.3333, 0.2093], ["Si", 0.3333, 0.6667, 0.2093], ["Si", 0.3333, 0.1667, 0.2093], ["Si", 0.5, 0.5, 0.2093], ["Si", 0.6667, 0.8333, 0.2093], ["Si", 0.5, 1.0, 0.2093], ["Si", 0.6667, 0.3333, 0.2093], ["Si", 0.8333, 0.6667, 0.2093], ["Si", 0.8333, 0.1667, 0.2093], ["C", 0.1667, 0.6667, 0.2224], ["C", 0.3333, 0.0, 0.2224], ["C", 0.1667, 0.1667, 0.2224], ["C", 0.3333, 0.5, 0.2224], ["C", 0.5, 0.8333, 0.2224], ["C", 0.5, 0.3333, 0.2224], ["C", 0.6667, 0.6667, 0.2224], ["C", 0.8333, 0.0, 0.2224], ["C", 0.6667, 0.1667, 0.2224], ["C", 0.8333, 0.5, 0.2224], ["C", 0.0, 0.8333, 0.2224], ["C", 0.0, 0.3333, 0.2224], ["H", 0.1667, 0.6667, 0.2446], ["H", 0.3333, 0.0, 0.2446], ["H", 0.1667, 0.1667, 0.2446], ["H", 0.3333, 0.5, 0.2446], ["H", 0.5, 0.8333, 0.2446], ["H", 0.5, 0.3333, 0.2446], ["H", 0.6667, 0.6667, 0.2446], ["H", 0.8333, 0.0, 0.2446], ["H", 0.6667, 0.1667, 0.2446], ["H", 0.8333, 0.5, 0.2446], ["H", 0.0, 0.8333, 0.2446], ["H", 0.0, 0.3333, 0.2446], ["O", 0.4048, 0.8926, 0.7808], ["Tb", 0.5145, 0.689, 0.6336], ["O", 0.4911, 0.5127, 0.9669], ["O", 0.3739, 0.5996, 0.7782], ["O", 0.2183, 0.7958, 0.8387], ["O", 0.8, 0.307, 0.7182], ["O", 0.3104, 0.651, 0.9655], ["Tb", 0.3558, 0.7218, 0.8146], ["Sr", 0.7943, 0.9681, 0.8094], ["O", 0.6547, 0.3196, 0.6064], ["Tb", 0.652, 0.0256, 0.8704], ["Tb", 0.7506, 0.1874, 0.7575], ["Tb", 0.3509, 0.0508, 0.7527], ["O", 0.9855, 0.9887, 0.9653], ["O", 0.7682, 0.6366, 0.7336], ["O", 0.3312, 0.6277, 0.9051], ["O", 0.9411, 0.861, 0.7935], ["O", 0.1642, 0.7993, 0.6033], ["O", 0.1212, 0.3229, 0.7166], ["O", 0.8377, 0.6795, 0.6064], ["O", 0.0978, 0.2712, 0.7933], ["Tb", 0.6233, 0.59, 0.6931], ["O", 0.7568, 0.2449, 0.6623], ["Tb", 0.1635, 0.4221, 0.7597], ["O", 0.3527, 0.1842, 0.9652], ["O", 0.5735, 0.225, 0.7695], ["O", 0.3334, 0.7073, 0.6596], ["Tb", 0.1428, 0.4734, 0.9352], ["Tb", 0.6528, 0.123, 0.6265], ["O", 0.8793, 0.1385, 0.8501], ["Tb", 0.8967, 0.86, 0.6389], ["O", 0.6452, 0.6155, 0.9102], ["Tb", 0.4555, 0.3408, 0.6372], ["O", 0.8409, 0.1739, 0.9649], ["O", 0.104, 0.281, 0.9086], ["O", 0.9395, 0.0751, 0.6664], ["O", 0.6499, 0.8338, 0.9637], ["Tb", 0.0183, 0.7109, 0.94], ["Tb", 0.5762, 0.4217, 0.9396], ["Sr", 0.2865, 0.3059, 0.8253], ["Tb", 0.9598, 0.334, 0.8195], ["O", 0.4651, 0.9846, 0.6028], ["O", 0.6802, 0.8518, 0.6052], ["O", 0.5564, 0.8922, 0.833], ["O", 0.4671, 0.5989, 0.7213], ["O", 0.5111, 0.4346, 0.8537], ["O", 0.1524, 0.0786, 0.8523], ["Tb", 0.9235, 0.2488, 0.6877], ["Tb", 0.581, 0.2127, 0.6944], ["O", 0.9633, 0.4157, 0.771], ["O", 0.5715, 0.1747, 0.853], ["Tb", 0.1719, 0.1644, 0.9415], ["O", 0.004, 0.519, 0.9649], ["O", 0.4145, 0.2367, 0.7218], ["O", 0.7019, 0.7481, 0.662], ["Tb", 0.4656, 0.7867, 0.7457], ["Tb", 0.8053, 0.8411, 0.9329], ["Sr", 0.1697, 0.127, 0.6976], ["Tb", 0.4608, 0.809, 0.9369], ["O", 0.7715, 0.9747, 0.9024], ["O", 0.0782, 0.8487, 0.6588], ["O", 0.0841, 0.4098, 0.6587], ["O", 0.1169, 0.9357, 0.7336], ["Tb", 0.523, 0.0934, 0.8101], ["O", 0.51, 0.9896, 0.9069], ["O", 0.5038, 0.509, 0.6048], ["Tb", 0.2622, 0.9932, 0.6295], ["O", 0.4282, 0.5008, 0.663], ["O", 0.1855, 0.8441, 0.9659], ["O", 0.2111, 0.508, 0.8382], ["O", 0.6626, 0.3141, 0.9075], ["O", 0.4486, 0.0819, 0.6583], ["Tb", 0.8952, 0.8609, 0.7508], ["O", 0.9784, 0.4886, 0.6024], ["O", 0.0206, 0.0137, 0.6045], ["O", 0.8224, 0.6657, 0.9636], ["Sr", 0.2715, 0.8499, 0.6904], ["O", 0.8528, 0.1704, 0.6041], ["Tb", 0.9983, 0.094, 0.8827], ["O", 0.0472, 0.5863, 0.9091], ["Sr", 0.3708, 0.1021, 0.8885], ["O", 0.343, 0.1791, 0.6018], ["O", 0.7518, 0.1658, 0.8018], ["Sr", 0.8329, 0.4952, 0.639], ["O", 0.1808, 0.3839, 0.6018], ["Tb", 0.2771, 0.526, 0.6912], ["Tb", 0.6778, 0.1673, 0.9388], ["O", 0.3796, 0.307, 0.9119], ["O", 0.0336, 0.9426, 0.913], ["Tb", 0.4352, 0.5043, 0.8895], ["O", 0.4789, 0.9905, 0.723], ["O", 0.7362, 0.9488, 0.7549], ["O", 0.3626, 0.6772, 0.6008], ["O", 0.629, 0.4145, 0.6712], ["Sr", 0.5347, 0.4368, 0.7547], ["Tb", 0.0651, 0.2128, 0.6307], ["Tb", 0.1322, 0.9283, 0.8204], ["O", 0.2241, 0.6499, 0.7242], ["Sr", 0.9581, 0.5656, 0.7351], ["O", 0.9114, 0.4735, 0.8482], ["Tb", 0.1258, 0.606, 0.8677], ["Tb", 0.6941, 0.4033, 0.8669], ["O", 0.6696, 0.3258, 0.9668], ["Tb", 0.1756, 0.5921, 0.6253], ["O", 0.1645, 0.3321, 0.9664], ["O", 0.5073, 0.9981, 0.9652], ["O", 0.3133, 0.0983, 0.7988], ["O", 0.2379, 0.1849, 0.6501]]}, "structure_after_r2scan": {"lattice_angstrom": [[9.228, 5.328, 0.0], [-9.228, 5.328, 0.0], [0.0, 0.0, 48.122]], "sites_fractional": [["Si", 0.9949, 0.4971, 0.5683], ["Si", 0.164, 0.8239, 0.5698], ["Si", 0.0037, 0.9995, 0.5696], ["Si", 0.1719, 0.346, 0.5682], ["Si", 0.3423, 0.6702, 0.5674], ["Si", 0.3327, 0.1686, 0.5684], ["Si", 0.5025, 0.5023, 0.57], ["Si", 0.6701, 0.8418, 0.5711], ["Si", 0.4916, 0.9972, 0.5689], ["Si", 0.6635, 0.3283, 0.5715], ["Si", 0.8323, 0.6665, 0.5723], ["Si", 0.8434, 0.1697, 0.5696], ["C", 0.1682, 0.6624, 0.5561], ["C", 0.3276, 0.9981, 0.5561], ["C", 0.1665, 0.1714, 0.5569], ["C", 0.34, 0.5035, 0.5551], ["C", 0.5042, 0.8386, 0.5558], ["C", 0.502, 0.3346, 0.557], ["C", 0.6686, 0.6714, 0.5583], ["C", 0.8377, 0.0011, 0.5568], ["C", 0.6681, 0.1646, 0.5582], ["C", 0.8282, 0.4988, 0.5575], ["C", 0.9998, 0.8305, 0.5574], ["C", 0.0015, 0.3356, 0.5553], ["Si", 0.1668, 0.6657, 0.517], ["Si", 0.3317, 0.9992, 0.517], ["Si", 0.1662, 0.1675, 0.5173], ["Si", 0.3347, 0.5004, 0.5166], ["Si", 0.5013, 0.8344, 0.5169], ["Si", 0.501, 0.334, 0.5174], ["Si", 0.6673, 0.6679, 0.518], ["Si", 0.8338, 0.9997, 0.5174], ["Si", 0.6671, 0.1663, 0.5178], ["Si", 0.8314, 0.4997, 0.5177], ["Si", 0.9995, 0.8324, 0.5177], ["Si", 0.0001, 0.3334, 0.5167], ["C", 0.1667, 0.5, 0.5042], ["C", 0.3333, 0.8333, 0.5042], ["C", 0.1667, 1.0, 0.5042], ["C", 0.3333, 0.3333, 0.5042], ["C", 0.5, 0.6667, 0.5042], ["C", 0.5, 0.1667, 0.5042], ["C", 0.6667, 0.5, 0.5042], ["C", 0.8333, 0.8333, 0.5042], ["C", 0.6667, 1.0, 0.5042], ["C", 0.8333, 0.3333, 0.5042], ["C", 0.0, 0.6667, 0.5042], ["C", 0.0, 0.1667, 0.5042], ["Si", 0.1667, 0.5, 0.4648], ["Si", 0.3333, 0.8333, 0.4648], ["Si", 0.1667, 1.0, 0.4648], ["Si", 0.3333, 0.3333, 0.4648], ["Si", 0.5, 0.6667, 0.4648], ["Si", 0.5, 0.1667, 0.4648], ["Si", 0.6667, 0.5, 0.4648], ["Si", 0.8333, 0.8333, 0.4648], ["Si", 0.6667, 1.0, 0.4648], ["Si", 0.8333, 0.3333, 0.4648], ["Si", 0.0, 0.6667, 0.4648], ["Si", 0.0, 0.1667, 0.4648], ["C", 0.1667, 0.6667, 0.4517], ["C", 0.3333, 0.0, 0.4517], ["C", 0.1667, 0.1667, 0.4517], ["C", 0.3333, 0.5, 0.4517], ["C", 0.5, 0.8333, 0.4517], ["C", 0.5, 0.3333, 0.4517], ["C", 0.6667, 0.6667, 0.4517], ["C", 0.8333, 0.0, 0.4517], ["C", 0.6667, 0.1667, 0.4517], ["C", 0.8333, 0.5, 0.4517], ["C", 0.0, 0.8333, 0.4517], ["C", 0.0, 0.3333, 0.4517], ["Si", 0.1667, 0.6667, 0.4125], ["Si", 0.3333, 0.0, 0.4125], ["Si", 0.1667, 0.1667, 0.4125], ["Si", 0.3333, 0.5, 0.4125], ["Si", 0.5, 0.8333, 0.4125], ["Si", 0.5, 0.3333, 0.4125], ["Si", 0.6667, 0.6667, 0.4125], ["Si", 0.8333, 0.0, 0.4125], ["Si", 0.6667, 0.1667, 0.4125], ["Si", 0.8333, 0.5, 0.4125], ["Si", 0.0, 0.8333, 0.4125], ["Si", 0.0, 0.3333, 0.4125], ["C", 1.0, 0.5, 0.3995], ["C", 0.1667, 0.8333, 0.3995], ["C", 0.0, 0.0, 0.3995], ["C", 0.1667, 0.3333, 0.3995], ["C", 0.3333, 0.6667, 0.3995], ["C", 0.3333, 0.1667, 0.3995], ["C", 0.5, 0.5, 0.3995], ["C", 0.6667, 0.8333, 0.3995], ["C", 0.5, 1.0, 0.3995], ["C", 0.6667, 0.3333, 0.3995], ["C", 0.8333, 0.6667, 0.3995], ["C", 0.8333, 0.1667, 0.3995], ["Si", 1.0, 0.5, 0.3602], ["Si", 0.1667, 0.8333, 0.3602], ["Si", 0.0, 0.0, 0.3602], ["Si", 0.1667, 0.3333, 0.3602], ["Si", 0.3333, 0.6667, 0.3602], ["Si", 0.3333, 0.1667, 0.3602], ["Si", 0.5, 0.5, 0.3602], ["Si", 0.6667, 0.8333, 0.3602], ["Si", 0.5, 1.0, 0.3602], ["Si", 0.6667, 0.3333, 0.3602], ["Si", 0.8333, 0.6667, 0.3602], ["Si", 0.8333, 0.1667, 0.3602], ["C", 0.1667, 0.6667, 0.3471], ["C", 0.3333, 0.0, 0.3471], ["C", 0.1667, 0.1667, 0.3471], ["C", 0.3333, 0.5, 0.3471], ["C", 0.5, 0.8333, 0.3471], ["C", 0.5, 0.3333, 0.3471], ["C", 0.6667, 0.6667, 0.3471], ["C", 0.8333, 0.0, 0.3471], ["C", 0.6667, 0.1667, 0.3471], ["C", 0.8333, 0.5, 0.3471], ["C", 0.0, 0.8333, 0.3471], ["C", 0.0, 0.3333, 0.3471], ["H", 0.1667, 0.6667, 0.3248], ["H", 0.3333, 0.0, 0.3248], ["H", 0.1667, 0.1667, 0.3248], ["H", 0.3333, 0.5, 0.3248], ["H", 0.5, 0.8333, 0.3248], ["H", 0.5, 0.3333, 0.3248], ["H", 0.6667, 0.6667, 0.3248], ["H", 0.8333, 0.0, 0.3248], ["H", 0.6667, 0.1667, 0.3248], ["H", 0.8333, 0.5, 0.3248], ["H", 0.0, 0.8333, 0.3248], ["H", 0.0, 0.3333, 0.3248], ["Si", 0.9985, 0.5025, 0.9998], ["Si", 0.17, 0.8366, 0.9998], ["Si", 0.9933, 0.9945, 0.0001], ["Si", 0.1654, 0.3313, 0.0008], ["Si", 0.3241, 0.6599, 0.0002], ["Si", 0.3383, 0.1704, 0.9993], ["Si", 0.4966, 0.5035, 0.0006], ["Si", 0.6621, 0.833, 0.9996], ["Si", 0.4982, 0.9964, 0.9996], ["Si", 0.6657, 0.3307, 0.0005], ["Si", 0.8289, 0.6646, 0.9993], ["Si", 0.836, 0.1685, 0.999], ["C", 0.1641, 0.6676, 0.0134], ["C", 0.3355, 0.0027, 0.0126], ["C", 0.1651, 0.1629, 0.0123], ["C", 0.3293, 0.4981, 0.0138], ["C", 0.4944, 0.8286, 0.0126], ["C", 0.5012, 0.3363, 0.013], ["C", 0.6662, 0.669, 0.0128], ["C", 0.8299, 0.9993, 0.0127], ["C", 0.6661, 0.164, 0.0126], ["C", 0.8309, 0.4994, 0.0126], ["C", 0.9982, 0.8305, 0.0124], ["C", 0.9999, 0.3353, 0.0127], ["Si", 0.1661, 0.6667, 0.0523], ["Si", 0.3339, 0.0007, 0.052], ["Si", 0.1665, 0.1656, 0.0519], ["Si", 0.3324, 0.4997, 0.0526], ["Si", 0.4988, 0.8322, 0.052], ["Si", 0.5001, 0.3337, 0.0522], ["Si", 0.667, 0.6674, 0.0521], ["Si", 0.8324, 0.9998, 0.052], ["Si", 0.6665, 0.1658, 0.052], ["Si", 0.833, 0.5001, 0.0521], ["Si", 0.9995, 0.8324, 0.0519], ["Si", 0.9998, 0.3338, 0.0521], ["C", 0.1667, 0.5, 0.0653], ["C", 0.3333, 0.8333, 0.0653], ["C", 0.1667, 1.0, 0.0653], ["C", 0.3333, 0.3333, 0.0653], ["C", 0.5, 0.6667, 0.0653], ["C", 0.5, 0.1667, 0.0653], ["C", 0.6667, 0.5, 0.0653], ["C", 0.8333, 0.8333, 0.0653], ["C", 0.6667, 1.0, 0.0653], ["C", 0.8333, 0.3333, 0.0653], ["C", 0.0, 0.6667, 0.0653], ["C", 0.0, 0.1667, 0.0653], ["Si", 0.1667, 0.5, 0.1046], ["Si", 0.3333, 0.8333, 0.1046], ["Si", 0.1667, 1.0, 0.1046], ["Si", 0.3333, 0.3333, 0.1046], ["Si", 0.5, 0.6667, 0.1046], ["Si", 0.5, 0.1667, 0.1046], ["Si", 0.6667, 0.5, 0.1046], ["Si", 0.8333, 0.8333, 0.1046], ["Si", 0.6667, 1.0, 0.1046], ["Si", 0.8333, 0.3333, 0.1046], ["Si", 0.0, 0.6667, 0.1046], ["Si", 0.0, 0.1667, 0.1046], ["C", 0.1667, 0.6667, 0.1178], ["C", 0.3333, 0.0, 0.1178], ["C", 0.1667, 0.1667, 0.1178], ["C", 0.3333, 0.5, 0.1178], ["C", 0.5, 0.8333, 0.1178], ["C", 0.5, 0.3333, 0.1178], ["C", 0.6667, 0.6667, 0.1178], ["C", 0.8333, 0.0, 0.1178], ["C", 0.6667, 0.1667, 0.1178], ["C", 0.8333, 0.5, 0.1178], ["C", 0.0, 0.8333, 0.1178], ["C", 0.0, 0.3333, 0.1178], ["Si", 0.1667, 0.6667, 0.157], ["Si", 0.3333, 0.0, 0.157], ["Si", 0.1667, 0.1667, 0.157], ["Si", 0.3333, 0.5, 0.157], ["Si", 0.5, 0.8333, 0.157], ["Si", 0.5, 0.3333, 0.157], ["Si", 0.6667, 0.6667, 0.157], ["Si", 0.8333, 0.0, 0.157], ["Si", 0.6667, 0.1667, 0.157], ["Si", 0.8333, 0.5, 0.157], ["Si", 0.0, 0.8333, 0.157], ["Si", 0.0, 0.3333, 0.157], ["C", 1.0, 0.5, 0.1699], ["C", 0.1667, 0.8333, 0.1699], ["C", 0.0, 0.0, 0.1699], ["C", 0.1667, 0.3333, 0.1699], ["C", 0.3333, 0.6667, 0.1699], ["C", 0.3333, 0.1667, 0.1699], ["C", 0.5, 0.5, 0.1699], ["C", 0.6667, 0.8333, 0.1699], ["C", 0.5, 1.0, 0.1699], ["C", 0.6667, 0.3333, 0.1699], ["C", 0.8333, 0.6667, 0.1699], ["C", 0.8333, 0.1667, 0.1699], ["Si", 1.0, 0.5, 0.2093], ["Si", 0.1667, 0.8333, 0.2093], ["Si", 0.0, 0.0, 0.2093], ["Si", 0.1667, 0.3333, 0.2093], ["Si", 0.3333, 0.6667, 0.2093], ["Si", 0.3333, 0.1667, 0.2093], ["Si", 0.5, 0.5, 0.2093], ["Si", 0.6667, 0.8333, 0.2093], ["Si", 0.5, 1.0, 0.2093], ["Si", 0.6667, 0.3333, 0.2093], ["Si", 0.8333, 0.6667, 0.2093], ["Si", 0.8333, 0.1667, 0.2093], ["C", 0.1667, 0.6667, 0.2224], ["C", 0.3333, 0.0, 0.2224], ["C", 0.1667, 0.1667, 0.2224], ["C", 0.3333, 0.5, 0.2224], ["C", 0.5, 0.8333, 0.2224], ["C", 0.5, 0.3333, 0.2224], ["C", 0.6667, 0.6667, 0.2224], ["C", 0.8333, 0.0, 0.2224], ["C", 0.6667, 0.1667, 0.2224], ["C", 0.8333, 0.5, 0.2224], ["C", 0.0, 0.8333, 0.2224], ["C", 0.0, 0.3333, 0.2224], ["H", 0.1667, 0.6667, 0.2446], ["H", 0.3333, 0.0, 0.2446], ["H", 0.1667, 0.1667, 0.2446], ["H", 0.3333, 0.5, 0.2446], ["H", 0.5, 0.8333, 0.2446], ["H", 0.5, 0.3333, 0.2446], ["H", 0.6667, 0.6667, 0.2446], ["H", 0.8333, 0.0, 0.2446], ["H", 0.6667, 0.1667, 0.2446], ["H", 0.8333, 0.5, 0.2446], ["H", 0.0, 0.8333, 0.2446], ["H", 0.0, 0.3333, 0.2446], ["O", 0.415, 0.857, 0.7803], ["Tb", 0.5202, 0.6785, 0.6337], ["O", 0.4924, 0.5161, 0.9673], ["O", 0.3822, 0.5597, 0.7789], ["O", 0.2093, 0.747, 0.8378], ["O", 0.798, 0.2641, 0.72], ["O", 0.3035, 0.6437, 0.966], ["Tb", 0.3527, 0.6797, 0.8154], ["Sr", 0.7793, 0.9189, 0.8098], ["O", 0.6489, 0.3083, 0.6064], ["Tb", 0.6459, 0.9924, 0.8711], ["Tb", 0.7002, 0.0997, 0.7525], ["Tb", 0.3426, 0.0082, 0.7539], ["O", 0.9797, 0.9829, 0.9661], ["O", 0.7719, 0.5949, 0.7342], ["O", 0.3141, 0.6047, 0.9054], ["O", 0.9334, 0.8179, 0.7949], ["O", 0.1602, 0.798, 0.6035], ["O", 0.1205, 0.2867, 0.7161], ["O", 0.8313, 0.6661, 0.6067], ["O", 0.1069, 0.2379, 0.7943], ["Tb", 0.6341, 0.5715, 0.6928], ["O", 0.7564, 0.2177, 0.6617], ["Tb", 0.1734, 0.3856, 0.7603], ["O", 0.353, 0.1875, 0.9651], ["O", 0.5632, 0.1858, 0.7702], ["O", 0.338, 0.6809, 0.6606], ["Tb", 0.1296, 0.4578, 0.9364], ["Tb", 0.6628, 0.0778, 0.6263], ["O", 0.8701, 0.0925, 0.8479], ["Tb", 0.9108, 0.8424, 0.639], ["O", 0.6204, 0.611, 0.9113], ["Tb", 0.4685, 0.3349, 0.6352], ["O", 0.844, 0.1765, 0.9651], ["O", 0.0835, 0.2621, 0.9088], ["O", 0.9454, 0.054, 0.6641], ["O", 0.652, 0.8332, 0.9649], ["Tb", 0.0164, 0.7035, 0.9397], ["Tb", 0.5546, 0.4062, 0.9396], ["Sr", 0.2971, 0.2725, 0.8261], ["Tb", 0.9494, 0.2891, 0.8167], ["O", 0.4675, 0.9901, 0.6027], ["O", 0.6728, 0.8628, 0.6058], ["O", 0.5494, 0.8552, 0.8335], ["O", 0.4673, 0.553, 0.7217], ["O", 0.5231, 0.4077, 0.8534], ["O", 0.16, 0.049, 0.8536], ["Tb", 0.9266, 0.2201, 0.687], ["Tb", 0.5818, 0.1859, 0.6934], ["O", 0.013, 0.4283, 0.7765], ["O", 0.5804, 0.1487, 0.8524], ["Tb", 0.1626, 0.1518, 0.9418], ["O", 0.0014, 0.5161, 0.9655], ["O", 0.4068, 0.1903, 0.722], ["O", 0.7119, 0.7382, 0.6625], ["Tb", 0.4637, 0.7374, 0.746], ["Tb", 0.7996, 0.8261, 0.9344], ["Sr", 0.1657, 0.0846, 0.697], ["Tb", 0.4619, 0.7885, 0.9373], ["O", 0.7748, 0.9625, 0.9027], ["O", 0.0947, 0.8442, 0.6612], ["O", 0.0853, 0.3884, 0.6592], ["O", 0.1141, 0.8936, 0.7344], ["Tb", 0.5222, 0.0544, 0.8103], ["O", 0.5056, 0.9688, 0.907], ["O", 0.5024, 0.5043, 0.6045], ["Tb", 0.2791, 0.9852, 0.6299], ["O", 0.4428, 0.4886, 0.6627], ["O", 0.1812, 0.8432, 0.966], ["O", 0.262, 0.4866, 0.8451], ["O", 0.6419, 0.2926, 0.9071], ["O", 0.4515, 0.035, 0.6608], ["Tb", 0.8934, 0.8163, 0.7517], ["O", 0.9826, 0.4883, 0.6019], ["O", 0.014, 0.0001, 0.6042], ["O", 0.8238, 0.6624, 0.9642], ["Sr", 0.281, 0.8237, 0.691], ["O", 0.8647, 0.1744, 0.6037], ["Tb", 0.9973, 0.0726, 0.8828], ["O", 0.0298, 0.5661, 0.9081], ["Sr", 0.3801, 0.0959, 0.8893], ["O", 0.3307, 0.1719, 0.6022], ["O", 0.75, 0.1208, 0.7969], ["Sr", 0.8288, 0.4607, 0.6378], ["O", 0.182, 0.3819, 0.602], ["Tb", 0.2798, 0.492, 0.6908], ["Tb", 0.6716, 0.1556, 0.9398], ["O", 0.3628, 0.294, 0.9103], ["O", 0.0274, 0.9242, 0.9137], ["Tb", 0.4237, 0.4891, 0.8859], ["O", 0.4959, 0.9642, 0.7252], ["O", 0.7225, 0.888, 0.7536], ["O", 0.3657, 0.6766, 0.6012], ["O", 0.6329, 0.3911, 0.6717], ["Sr", 0.5384, 0.3978, 0.754], ["Tb", 0.0832, 0.1985, 0.6295], ["Tb", 0.125, 0.8873, 0.8228], ["O", 0.2352, 0.6197, 0.724], ["Sr", 0.9646, 0.5253, 0.7373], ["O", 0.9203, 0.4261, 0.8482], ["Tb", 0.1318, 0.5666, 0.8697], ["Tb", 0.7035, 0.3772, 0.8664], ["O", 0.6646, 0.3217, 0.9663], ["Tb", 0.1769, 0.5724, 0.6254], ["O", 0.165, 0.3251, 0.9668], ["O", 0.5022, 0.9863, 0.9653], ["O", 0.3067, 0.0478, 0.7996], ["O", 0.2551, 0.1755, 0.652]]}, "definitions": "The barrier for holes is the channel's valence edge less the insulator's, and that for electrons is the insulator's conduction edge less the channel's. By our own rule, the glass's valence edge passes over one filled level for every 20 anions, which in oxides usually puts it 0.2 to 0.7 eV under the highest, and with nitrogen can put it further. Its conduction edge passes over up to as many empty levels that are spread over fewer than ten atoms.", "run_times": ["r²SCAN and HSE06 on the channel's crystal in our DFT code (8 atoms): 8 s on 16 vCPUs (Intel Xeon).", "melt, quench and vibrations of the glass with PET-MAD, 6 runs (96 atoms): 1,608 to 1,834 s each on 4 vCPUs (AMD EPYC).", "r²SCAN relaxation of the glass in our DFT code, 6 runs (96 atoms): 208 to 1,047 s each on 16 vCPUs (Intel Xeon).", "levels of the glass in our DFT code, once with HSE06 and twice with dielectric-dependent PBE0, 6 runs (96 atoms): 260 to 609 s each on 16 vCPUs (Intel Xeon).", "melt and quench of the insulator on the channel with PET-MAD, 10 runs (276 atoms): 628 to 2,220 s each on 16 vCPUs (AMD EPYC, Intel Xeon).", "r²SCAN relaxation of the stack in our DFT code, 10 runs (372 atoms): 329 to 568 s each on 16 vCPUs (Intel Xeon)."]}